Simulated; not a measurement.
{"formula": "V12RuGe3", "space_group": "Pmmm", "property": "optical response and colour of a metal", "method": {"name": "r²SCAN", "program": "dft", "known_error": "In our tests on 21 metals, its reflectance near 633 nm missed the measured one by 4 percentage points in the median, but by 19 to 28 in copper, TiN and AuAl₂, and in an earlier test by 38 in VN."}, "notes": ["The spectrum is that of independent particles, without local fields or spin–orbit coupling. The free electrons' damping isn't calculated, but taken as 0.1 eV. The transitions between bands are smeared by 0.1 eV, and their lifetimes, which would smooth peaks and dips, are left out.", "A reflectance is a flat surface's at normal incidence, and the colour is that of its mirror reflection in daylight. They and ε are means over polarisations. The film is free-standing and has that mean ε, and the sunlight is AM1.5G. The sphere is far smaller than the wavelength, and a value for a range is a mean over photon energy.", "The lowest plasmon is taken as the first energy at which ε₁ rises through zero with an ε₂ under 2, or under 5 if that zero is sharp. The strongest peak of energy loss can lie far higher. Over 8 eV ε₁ often grazes zero, so the plasmon can be many eV wide, and another zero could have counted. Its energy hasn't been tested against measurement."], "values": {"unscreened_plasma_energy_of_free_electrons_eV": 2.29, "least_unscreened_plasma_energy_over_polarisations_eV": 2.11, "polarisation_of_plasmon_and_onset": "along a", "lowest_plasmon_eV": 20.51, "interband_onset_eV": null, "reflectance_percent": {"450 nm": 59, "550 nm": 62, "633 nm": 63, "650 nm": 64}, "permittivity_at_633_nm": {"ε1": -5.6, "ε2": 29}, "interband_ε2": {"0.5 eV": 125, "0.75 eV": 72, "1 eV": 57, "1.25 eV": 53, "1.5 eV": 46, "2 eV": 29, "3 eV": 20, "5 eV": 10}, "plasmonic_quality_−ε1/ε2_at_633_nm": 0.19, "colour_CIELAB": {"L*": 83, "a*": 0, "b*": 3, "C*": 3}, "sunlight_absorbed_by_an_opaque_piece_percent": 35, "daylight_through_a_10_nm_film_percent": 15, "width_of_hyperbolic_range_eV": 0.0, "absorption_of_a_small_sphere_in_water_um2_per_um3": {"400 to 700 nm": 11, "700 to 1350 nm": 3.0}, "mean_interband_ε2_from_800_to_2500_nm": 65}, "structure": {"cell": {"a": 4.738, "b": 4.734, "c": 9.468}, "sites": [["V", "2m", 0, 0.2522, 0], ["V", "2n", 0, 0.2473, 0.5], ["V", "2s", 0.5, 0, 0.1189], ["V", "2s", 0.5, 0, 0.3704], ["V", "4x", 0.253, 0.5, 0.2486], ["Ru", "1f", 0.5, 0.5, 0], ["Ge", "1h", 0.5, 0.5, 0.5], ["Ge", "2q", 0, 0, 0.2513]], "relaxed_in": "r²SCAN", "starting_structure": "a calculated one from the Alexandria database"}, "ground_state": {"method": "r²SCAN", "program": "dft", "energy_above_hull_meV_per_atom": 10, "magnetic_order": "none"}, "notes_on_the_results": {"notes": ["The free electrons' plasma energy is 2.29 eV (2.4 along a, 2.4 along b and 2.1 along c). The plasmon is given for light polarised along a, where the crystal conducts best. That polarisation's ε₁ first rises through zero at 0.30 eV, but with an ε₂ of 178 that is too damped to count as a plasmon. The lowest zero that is sharp, or has little loss, is the plasmon at 20.51 eV.", "For light polarised along a, the ε₂ of the transitions between bands is already over 1 at 0.3 eV, the lowest energy that is looked at, so no onset is given. A clear window, in which it stays under 1 just above the plasmon, is looked for only where the plasmon lies under 5 eV.", "At 633 nm, depending on the polarisation, it reflects 62% along a, 65% along b and 63% along c, a contrast of 2 points by the unrounded values.", "The absorption of a small sphere of it in water has no strong, clear peak between 0.5 and 5 eV, but rises to 53 μm² per μm³ by 5 eV. The sphere's plasmon needs ε₁ near −3.5 and a small ε₂.", "From 1.03 eV to 1.52 eV, ε₁ is negative for one polarisation and positive for another, and that is the widest of several such stretches. But to count as hyperbolic it has to be larger in size than ε₂ in both, and no such range is 0.05 eV wide. Within that stretch it comes nearest at 1.30 eV, where ε is −4.0 + 51i along a, 0.00 + 49i along b and 4.7 + 57i along c."]}, "run_times": {"this_property": ["r²SCAN single point with independent-particle optics (16 atoms, 294 k-points, 147-point k-mesh for the optics, 241 bands, k·p interpolation between the k-points): 3.5 min on 4 vCPUs (AMD EPYC)."]}}